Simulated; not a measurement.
{"what": "The least recoil energy that knocks P off a surface, as in sputtering and in the ion step of plasma atomic layer etching", "surface": "bare GaP(110)", "kick": "It's given to the P atom, along the outward normal.", "series": "Other records change the material, its ending, the modifier, its coverage, the kicked atoms or the angle.", "method": "Born–Oppenheimer molecular dynamics in plane-wave PAW DFT, with r²SCAN in VASP, a cutoff of 400 eV and no dipole correction. It has a shifted 2×2 mesh, Gaussian smearing of 0.08 eV, whose free energy it follows, and the PAW files Ga_d and P.", "search": "The kicked atoms are given one common velocity, and the rest start still, at 0 K. Velocity Verlet moves them on VASP's forces, with no thermostat and a time step that keeps each move under about 0.1 Å. As bonds stretch, the electrons are solved again from spin-polarised starts, and a lower state is taken. A trial near the threshold then goes back to about where that state became the lower. The energy that it still gains is added to the outward motion of the kicked atoms and their ligands. A trial ends once the leading atom has turned back, or has come clear, with whatever it carries, by 2.5 Å more than the covalent radii's sum and at least 4 Å, or by 0.8 Å less once it's over the whole slab and pulled by under 0.2 eV/Å. One that does neither in 1.6 ps or 700 steps, or that nears the slab's next image, counts as not leaving. One that is clear counts as leaving if it has energy to spare. That is its kinetic energy along the normal, less the binding that remains and the numerical drift of the total energy, of which a hot molecule, or one with atoms that weren't kicked, is charged only its rise's share. The binding comes from the slab and the fragment calculated apart, each neutral and as it stands. Kicks are tried until one that takes it off and one that doesn't lie within 6%. That assumes that a stronger kick never does less, which can fail where the atom runs into others or can take them with it. Where that seemed likely, a weaker kick was tried too.", "limits": "This is one site and one direction, and counts only the first flight. What leaves is taken to be neutral, and the electrons stay in their lowest state that was found. Their total spin is free to change, which a real flight may be too quick for, and would then cost more. There are no vibrations, which would spread the threshold, and no spin–orbit coupling, which would lower it for a heavy open-shell atom. It isn't the ion energy at which sputtering begins, since an ion passes on only part of its energy, and that has to be turned outwards.", "check_against_measurements": "Three thresholds in r²SCAN were checked against electron-beam damage. A threshold's largest part is the energy to free an atom, which was checked by 24 elements' cohesive energies, without zero-point or spin–orbit terms. In r²SCAN those are a mean of 0.36 eV (6%) off, and the differences between elements 0.51 eV (25%), of which 94% have the right sign. The three thresholds meet the marks that were set beforehand, and those differences miss theirs, of 20%. Neither check has a surface of this sort, so it's unchecked.", "slab": "Ga₃₀P₃₀, over 125 Å². The slab was cut from the bulk crystal, with 5 atomic layers and a bare, relaxed back. The lowest 2 are held. Its lattice is r²SCAN+rVV10's, from our DFT code. Its free atoms were relaxed in r²SCAN in VASP, to a largest force of 0.03 eV/Å.", "threshold_in_r²SCAN": {"eV": 7.73, "between_eV": [7.725, 8.15], "found": "where the spare energy vanishes, by interpolation", "the_P_leaves_just_above_it_as": "P", "ratio_to_the_frozen_removal_energy": 1.24, "note": "After a kick of 7.725 eV, P comes clear, but too slowly along the normal to get away. It then still has 0.5 eV of sideways motion, and wasn't followed further, so it might bounce off, and a kick under this threshold remove it in the end."}, "the_kicked_atoms": {"about": "In r²SCAN, before the kick. Bonds are judged by distance, up to 1.25 times the covalent radii's sum, but none is counted between a compound's cations, and only one for an H on a non-metal. Bader's charges scatter by about 0.1 e between like atoms.", "kicked_mass_Da": 31.0, "depth_of_the_P_under_the_highest_atom_Å": 0.01, "bonds_to_the_rest_Å": {"P–Ga": [2.31, 2.31, 2.38]}, "Bader_charges_e": {"the_kicked_P": -0.76, "mean_of_the_atoms_that_hold_it": {"Ga": 0.81}}, "the_slab's_gap_on_these_k_points_eV": 1.87}, "frozen_removal_energy": {"about": "The energy to take the kicked atoms far away with every atom frozen, theirs and the slab's, as single points on the r²SCAN structure. The slab and the free atoms are each neutral, and each the lowest that a few starting spins led to. The other methods start from r²SCAN's electronic states, and only rVV10 has long-range dispersion. Nothing relaxes, so it's more than a desorption energy.", "eV": {"r²SCAN": 6.26, "r²SCAN+rVV10": 6.42, "PBEsol": 6.45, "RPBE": 5.57, "HSE06": 6.28}, "the_methods": "agree that it costs energy", "spread_eV": 0.88, "spread_%_of_r²SCAN's": 14.1, "moments_in_r²SCAN_μB": {"free P": 3, "the slab that is left": 1.0}}, "trials_in_r²SCAN": [{"kick_eV": 7.725, "outcome": "P comes clear, but would fall back", "after_fs": 144, "steps_calculated": 58, "highest_rise_Å": 3.83, "kinetic_energy_along_the_normal_eV": 0.13, "binding_that_remains_eV": 0.12, "spare_eV": -0.01, "gained_by_changes_of_spin_state_eV": 0.03, "drift_of_the_total_energy_%_of_the_kick": 0.2}, {"kick_eV": 8.15, "outcome": "P leaves", "after_fs": 108, "steps_calculated": 53, "highest_rise_Å": 3.93, "kinetic_energy_along_the_normal_eV": 0.75, "binding_that_remains_eV": 0.11, "spare_eV": 0.65, "gained_by_changes_of_spin_state_eV": 0.05, "drift_of_the_total_energy_%_of_the_kick": -0.2}, {"kick_eV": 9.064, "outcome": "P leaves", "after_fs": 80, "steps_calculated": 49, "highest_rise_Å": 3.8, "kinetic_energy_along_the_normal_eV": 1.98, "binding_that_remains_eV": 0.11, "spare_eV": 1.88, "gained_by_changes_of_spin_state_eV": 0.07, "drift_of_the_total_energy_%_of_the_kick": -0.1}], "the_slowest_flight_that_left": {"about": "In r²SCAN, after the kick of 8.15 eV. The rise, the kinetic energy and the pull are along the normal, for the centre of mass of the kicked atoms with any ligands that hung on them, less any that have broken away. Their moment is that within the PAW spheres, which hold only part of it.", "columns": ["fs", "rise_Å", "kinetic_energy_eV", "the_cell's_potential_energy_eV", "pull_back_eV_per_Å", "moment_μB"], "rows": [[7.69, 0.54, 7.27, 0.87, 2.92, 0.0], [16.18, 1.07, 5.36, 2.7, 4.02, 0.0], [24.52, 1.51, 3.68, 4.16, 3.38, 0.26], [36.72, 2.02, 2.27, 5.21, 1.85, 0.85], [51.26, 2.52, 1.51, 5.77, 1.24, 1.03], [70.74, 3.06, 1.07, 6.03, 0.55, 1.11], [88.89, 3.5, 0.86, 6.27, 0.36, 1.17]], "hardest_pull_eV_per_Å": 4.07, "at_a_rise_of_Å": 1.16, "as_P_comes_clear": {"angle_from_the_normal_deg": 38, "kinetic_energy_of_its_sideways_motion_eV": 0.46, "kinetic_energy_of_the_slab_eV": 0.4, "largest_move_of_an_atom_of_the_slab_Å": 0.61}}, "least_energy_of_a_particle_that_could_give_the_kick": {"about": "By the kinematics of one elastic head-on collision, from the r²SCAN threshold. They hold only for one direct hit from behind the atom, as by an electron that has crossed a thin foil, and aren't thresholds for a plasma's ions.", "an_ion_eV": {"He": 19.1, "Ne": 8.09, "Ar": 7.86, "Kr": 9.81, "Xe": 12.5}, "an_electron_keV": 99.5}, "tests_of_the_method": {"The frozen removal energy in r²SCAN on a Γ-centred 3×3 mesh": {"eV": 6.21, "difference_eV": -0.05, "difference_%": -0.9}}, "structure": {"about": "In Å, with atoms counted from 0.", "cell": [[11.533, 0.0, 0.0], [0.0, 10.874, 0.0], [0.0, 0.0, 22.1]], "symbols": ["Ga", "Ga", "Ga", "Ga", "Ga", "Ga", "P", "P", "P", "P", "P", "P", "Ga", "Ga", "Ga", "Ga", "Ga", "Ga", "P", "P", "P", "P", "P", "P", "Ga", "Ga", "Ga", "Ga", "Ga", "Ga", "P", "P", "P", "P", "P", "P", "Ga", "Ga", "Ga", "Ga", "Ga", "Ga", "P", "P", "P", "P", "P", "P", "Ga", "Ga", "Ga", "Ga", "Ga", "Ga", "P", "P", "P", "P", "P", "P"], "positions": [[7.688, 0.375, 2.609], [7.689, 5.813, 2.609], [0.0, 0.376, 2.609], [0.0, 5.812, 2.609], [3.845, 0.375, 2.609], [3.844, 5.813, 2.609], [9.61, 1.507, 2.0], [9.611, 6.945, 2.001], [1.923, 1.507, 2.0], [1.922, 6.945, 2.001], [5.767, 1.509, 2.0], [5.767, 6.945, 2.0], [9.61, 2.694, 4.054], [9.611, 8.131, 4.055], [1.923, 2.694, 4.054], [1.922, 8.131, 4.055], [5.767, 2.695, 4.055], [5.767, 8.131, 4.055], [0.0, 4.058, 4.123], [0.0, 9.496, 4.125], [3.844, 4.06, 4.124], [3.844, 9.496, 4.125], [7.689, 4.06, 4.124], [7.689, 9.496, 4.125], [0.0, 5.431, 6.059], [0.0, -0.005, 6.06], [3.848, 5.44, 6.048], [3.848, 0.003, 6.048], [7.685, 5.44, 6.048], [7.685, 0.003, 6.048], [1.922, 6.815, 6.052], [1.922, 1.379, 6.052], [5.766, 6.823, 6.051], [5.766, 1.386, 6.051], [9.611, 6.815, 6.052], [9.61, 1.379, 6.052], [1.928, 8.133, 8.046], [1.928, 2.696, 8.046], [5.766, 8.139, 8.043], [5.767, 2.702, 8.043], [9.605, 8.133, 8.046], [9.605, 2.696, 8.046], [3.845, 9.503, 7.98], [3.845, 4.067, 7.98], [7.688, 9.503, 7.979], [7.688, 4.067, 7.98], [0.0, 9.493, 7.987], [0.0, 4.057, 7.986], [3.843, 0.378, 9.508], [3.843, 5.815, 9.508], [7.689, 0.378, 9.508], [7.689, 5.815, 9.508], [-0.001, 0.379, 9.502], [-0.001, 5.816, 9.501], [5.766, 1.511, 10.101], [5.766, 6.948, 10.102], [9.611, 1.51, 10.109], [9.611, 6.947, 10.108], [1.921, 1.51, 10.108], [1.921, 6.947, 10.108]], "held_atoms": [0, 1, 2, 3, 4, 5, 6, 7, 8, 9, 10, 11, 12, 13, 14, 15, 16, 17, 18, 19, 20, 21, 22, 23], "kicked_atoms": [54], "direction_of_the_kick": [0, 0, 1], "moves_of_over_0.2_Å_by_the_end_of_the_trial_at_8.15_eV": {"Ga 39": [0.0, -0.2, 0.1], "P 42": [0.05, 0.17, 0.22], "P 44": [-0.05, 0.17, 0.22], "Ga 48": [0.4, 0.17, 0.43], "Ga 50": [-0.4, 0.17, 0.43], "P 54": [0.0, -1.34, 3.93]}}, "run_times": ["r²SCAN relaxation in VASP (60 atoms): 876 s on 32 vCPUs (AMD EPYC).", "single point in VASP (r²SCAN), 7 runs (59 to 60 atoms): 242 to 895 s each on 32 vCPUs (AMD EPYC, Intel Xeon).", "single points of a free atom or molecule in VASP, in several spin states (r²SCAN) (1 atoms): 25 s on 16 vCPUs (AMD EPYC).", "a leg of a r²SCAN trajectory in VASP, 8 runs (60 atoms): 1,978 to 5,249 s each on 32 vCPUs (AMD EPYC, Intel Xeon).", "single points in VASP (r²SCAN, r²SCAN+rVV10, PBEsol, RPBE), 2 runs (59 to 60 atoms): 250 to 532 s each on 32 vCPUs (AMD EPYC, Intel Xeon).", "single points of a free atom or molecule in VASP, in several spin states (r²SCAN, r²SCAN+rVV10, PBEsol, RPBE) (1 atoms): 45 s on 16 vCPUs (AMD EPYC).", "r²SCAN single point in VASP, with Bader's charges by critic2 (60 atoms): 166 s on 32 vCPUs (AMD EPYC).", "single points in VASP (r²SCAN, HSE06), 2 runs (59 to 60 atoms): 3,211 to 5,418 s each on 32 vCPUs (AMD EPYC, Intel Xeon).", "single points of a free atom or molecule in VASP, in several spin states (r²SCAN, HSE06) (1 atoms): 38 s on 16 vCPUs (AMD EPYC)."]}